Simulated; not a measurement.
{"formula": "Th5Os2Au2", "space_group": "Cmce", "property": "electric field gradients and quadrupole couplings", "method": {"name": "r²SCAN", "program": "dft", "known_error": "These runs use's own PAW data, which differ from the ground state's."}, "notes": ["The gradients are for atoms at rest. Vzz is the tensor's principal value of largest size. A coupling is the size of eQVzz/h, for the isotope's tabulated quadrupole moment Q (Stone, IAEA, INDC(NDS)-0833, 2021). A site's number counts its element's sites in the structure's order.", "Spin–orbit coupling is left out, which can move the gradients at and beside Th, Os and Au. In our tests it moved some heavy elements' by next to nothing, and Bi's in Bi₂Se₃ by over half."], "caution": "Some of these results are doubtful; see the notes after them.", "values": {"sites": {"Th1": {"Vzz_1e21_V_per_m2": -4.88, "asymmetry": 0.76, "isotope": "229Th", "quadrupole_coupling_size_MHz": 367, "highest_NQR_line_MHz": 101}, "Th2": {"Vzz_1e21_V_per_m2": -9.48, "asymmetry": 0.7, "isotope": "229Th", "quadrupole_coupling_size_MHz": 713, "highest_NQR_line_MHz": 198}, "Os": {"Vzz_1e21_V_per_m2": 10.1, "asymmetry": 0.54, "isotope": "189Os", "quadrupole_coupling_size_MHz": 210, "highest_NQR_line_MHz": 110}, "Au": {"Vzz_1e21_V_per_m2": -11.4, "asymmetry": 0.99, "isotope": "197Au", "quadrupole_coupling_size_MHz": 151, "highest_NQR_line_MHz": 86.8}}}, "structure": {"cell": {"a": 15.465, "b": 7.744, "c": 7.893}, "sites": [["Th", "4a", 0, 0, 0], ["Th", "16g", 0.125, 0.1632, 0.3358], ["Os", "8f", 0, 0.1405, 0.6358], ["Au", "8d", 0.2101, 0, 0]], "relaxed_in": "r²SCAN", "starting_structure": "a calculated one from the Alexandria database"}, "ground_state": {"method": "r²SCAN", "program": "dft", "energy_above_hull_meV_per_atom": 41, "magnetic_order": "none"}, "notes_on_the_results": {"notes": ["By Löwdin's projections in the DFT code, Au's d orbitals hold 9.52 electrons, and dxy + dx²−y² − (dxz + dyz)/2 − dz² is +0.04, with z along the axis of Vzz. These counts move charge from anions to cations, so they compare only between sites with like neighbours, and to about 0.03 electron. A positive imbalance makes Vzz more positive, but uneven p orbitals, which aren't counted, often outweigh it.", "The gradient at Au is less sure than the known error says. Those of linear gold(I) were 11 to 38% too small, and those of square-planar gold(III) up to 1.9 mm/s off, most of all where the measured one is near zero.", "At Th1, Th2 and Os, a coarser mesh of k-points may change the gradient by up to a quarter, or by 0.04 × 10²¹ V/m² where it is small.", "We haven't compared a gradient at Th1, Th2 and Os with measurement, so the known error doesn't cover it.", "Where the asymmetry is near 1, Vzz's sign and axis say little."]}, "run_times": {"this_property": ["r²SCAN single point with electric field gradients (18 atoms, 480 k-points): 74 s on 16 vCPUs (Intel Xeon).", "r²SCAN single point with electric field gradients on a coarser k-mesh as a check (18 atoms, 200 k-points): 2.0 min on 4 vCPUs (Intel Xeon).", "r²SCAN single point (18 atoms, 200 k-points): 27 s on 16 vCPUs (AMD EPYC).", "Together these used 35 vCPU-minutes."]}}